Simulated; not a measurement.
{"formula": "Fr5AgSb2", "space_group": "R-3m", "property": "Mössbauer parameters", "of": {"nucleus": "121Sb"}, "method": {"name": "r²SCAN+rVV10", "program": "dft", "known_error": "In our tests its isomer shifts missed 16 measured ones by 0.5 mm/s on average, and its quadrupole couplings missed 83 measured ones of various elements, three of them Sb's, by 10% in the median."}, "notes": ["The parameters are for atoms at rest. Velocities are for the γ ray of 37.13 keV. The coupling is eQVzz, for the ground level's tabulated quadrupole moment Q of −543 mb (Stone, IAEA, INDC(NDS)-0833, 2021).", "The isomer shift is against InSb, from the density at the nucleus by a straight line that is fitted to the measured shifts of 16 sites. In our tests that line put InSb itself at +0.47 mm/s, and not at zero. How well it ranks similar crystals hasn't been tested.", "Spin–orbit coupling is left out, which can move the gradients at and beside Sb. In our tests it moved some heavy elements' by next to nothing, and Bi's in Bi₂Se₃ by over half.", "The remaining notes are on the crystal's structure and ground state.", "Nearly all the compounds of Fr from which the hull is built are copies of like elements' compounds, so a missing competing phase is likelier than usual.", "Without spin–orbit coupling, a narrow gap in r²SCAN+rVV10 of a compound of Sb, Te, Hg or Tl can be too wide as well as too narrow."], "structure": {"cell": {"a": 6.543, "c": 30.42}, "sites": [["Fr", "3a", 0, 0, 0], ["Fr", "6c", 0, 0, 0.1374], ["Fr", "6c", 0, 0, 0.2828], ["Ag", "3b", 0, 0, 0.5], ["Sb", "6c", 0, 0, 0.4121]], "relaxed_in": "r²SCAN+rVV10", "starting_structure": "a guess, made by putting other elements into another crystal's structure, with its cell estimated from like compounds, by learned potentials and a fit to DFT's volumes"}, "values": {"sites": {"Sb": {"isomer_shift_mm_per_s": 0.72, "quadrupole_coupling_mm_per_s": -3.16, "Vzz_1e21_V_per_m2": 7.21, "asymmetry": 0, "Vzz_axis": "along c (towards a neighbouring Ag)"}}}, "ground_state": {"method": "r²SCAN+rVV10", "program": "dft", "energy_above_hull_meV_per_atom": 0, "magnetic_order": "none"}, "notes_on_the_results": {"notes": ["By Löwdin's projections, Sb's valence shell holds 1.79 s and 4.64 p electrons, of which the p orbital along the axis of Vzz holds 1.44 electrons, and the two across it 1.60 each on average. These counts move charge from anions to cations, so they compare only between sites with like neighbours, and to about 0.03 electron. In our tests an imbalance of under 0.2 electron followed the gradient poorly. In a few test crystals an s electron was worth about −19 mm/s of shift, and a p electron +1."]}, "run_times": {"this_property": ["r²SCAN+rVV10 single point with electric field gradients (8 atoms, 108 k-points): 59 s on 4 vCPUs (Intel Xeon).", "r²SCAN+rVV10 single point (8 atoms, 108 k-points): 60 s on 4 vCPUs (Intel Xeon).", "Together these used 7.9 vCPU-minutes."]}}